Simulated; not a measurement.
{"formula": "CuMgInTe3", "space_group": "Cm", "property": "point defect", "of": {"defect": "Mn on Mg's site"}, "method": {"name": "DD-RSH-CAM supercell at one k-point, with the atoms held where r²SCAN+rVV10 left them after a search in PBEsol, and corrected for its size", "program": "VASP 6.6.1, with our DFT code for the band gap and the permittivities, and pydefect 0.10.1 for the correction", "known_error": "Only four levels of V to Ni in semiconductors were checked, which were 0.5 eV from measured ones on average and up to 1.2."}, "notes": ["Charges from +3 to −3 were calculated, in a supercell of 48 atoms whose images lie 10.9 Å apart. There, at one mean-value k-point, away from Γ, VASP relaxed 36 defect structures with PBEsol, and then, with r²SCAN+rVV10, the best at each charge that the defect held. A relaxation stops, often at its first step in the second functional, once it is predicted to gain under 4 meV more in the first or 8 meV in the second, and that gain is counted. One that runs out of steps may have up to 50 meV left. The size correction (after Kumagai and Oba) uses a static permittivity of 10.5 to 11.0 by axis.", "Where Mn has a partly filled d or f shell, its levels are less sure, since its structures and spins come from semilocal functionals, and a hybrid too can misplace such a shell.", "Only the nearest neighbours are listed, so longer bonds may be left out.", "The remaining notes are on the crystal's structure and ground state.", "r²SCAN+rVV10 puts Cu's and Ag's filled d levels too high, so such a compound's gap is typically 0.6 to 1.1 eV too narrow, and can close.", "With spin–orbit coupling a gap in r²SCAN+rVV10 is usually too narrow, so it needn't be nearer the real one than the gap without."], "values": {"host_band_gap_eV": 1.85, "stable_charges": [0], "transition_levels": []}, "structure": {"cell": {"a": 14.748, "b": 4.443, "c": 6.277, "beta": 115.18}, "sites": [["Cu", "2a", 0, 0, 0], ["Mg", "2a", 0.3384, 0, 0.3245], ["In", "2a", 0.6631, 0, 0.6373], ["Te", "2a", 0.1572, 0, 0.9131], ["Te", "2a", 0.4985, 0, 0.2042], ["Te", "2a", 0.8448, 0, 0.5957]], "relaxed_in": "r²SCAN+rVV10", "starting_structure": "a calculated one, made by putting other elements into a structure from the Materials Project or the Crystallography Open Database and relaxing it with the learned potential PET-OMat"}, "ground_state": {"method": "r²SCAN+rVV10", "program": "our DFT code", "energy_above_hull_meV_per_atom": 27, "magnetic_order": "none"}, "notes_on_the_results": {"notes": ["VASP then ran DD-RSH-CAM on five of the defect's structures and on the perfect cell, with the atoms held. Those are the states that were stable in r²SCAN or might become so, with any other spin that lay lowest in PBEsol but that neither of the two could hold, and the hybrid hasn't tested any other charge. The valence-band top is the perfect cell's highest level, moved by r²SCAN's step from its k-point to the true top, and the gap of 1.9 eV is DD-RSH-CAM's by our DFT code. These values leave out spin–orbit coupling, which narrows the ground state's gap by 0.12 eV. DD-RSH-CAM's share of exact exchange falls from 100% at short range to 12% at long range, which is the inverse of the crystal's electronic permittivity, and is half way between at 0.4 Å. In our tests DD-RSH-CAM gives Cu₂O its measured gap, but makes those of CuCl, CuBr and CuI 0.5 to 0.8 eV too wide.", "The defect is neutral at every Fermi level, with no level found in the gap. No positive state was found to be stable in the gap (though the crossing (+1/0) lies only 0.27 eV inside the valence band). No negative state was found to be stable in the gap.", "Counting from the valence-band top, the study from r²SCAN+rVV10's energies, in HSE06's gap of 1.4 eV, has no level in the gap.", "At a charge of 0, with five unpaired electrons and 97% of the atoms' spin on one Mn, it has 4 Te at 2.72 to 2.77 Å, where Mg had 4 Te at 2.77 to 2.82 Å.", "In DD-RSH-CAM some of the charge is in a band at a charge of +3, so that state is left out."]}, "run_times": {"this_property": ["Our DFT code, r²SCAN DFPT permittivity and Born charges with their ground state (6 atoms, 135 k-points, further k-points of its own for the field's response): 55 s on 16 vCPUs (AMD EPYC).", "Our DFT code, RPA@r²SCAN dielectric matrix at one q-point with its ground state (6 atoms, 4 k-points, 776 empty bands, 150 eV screening cutoff): 22 s on 16 vCPUs (Intel Xeon).", "Our DFT code, DD-RSH-CAM single point (6 atoms, 72 k-points): 45 s on 16 vCPUs (AMD EPYC).", "Our DFT code, DD-RSH-CAM's screened stand-in single point with band energies (6 atoms, 72 k-points, bands at 3 k-points): 69 s on 16 vCPUs (AMD EPYC).", "Our DFT code, r²SCAN single point, 2 runs (6 atoms): 12 s (48 k-points) and 22 s (192 k-points) on 4 vCPUs (AMD EPYC).", "Our DFT code, r²SCAN single point with band energies, 2 runs (6 atoms, 135 k-points): 18 s (bands at 22 k-points) and 35 s (bands at 164 k-points) on 4 vCPUs (AMD EPYC).", "Our DFT code, HSE06 single point with band energies (6 atoms, 72 k-points, bands at 3 k-points): 80 s on 16 vCPUs (AMD EPYC).", "Our DFT code, r²SCAN single point with band energies (6 atoms, 135 k-points, bands at 4 k-points): 12 s on 4 vCPUs (Intel Xeon 6975P-C).", "Our DFT code, r²SCAN DFPT Γ-point phonons, permittivity and Born charges with their ground state (6 atoms, 135 k-points, further k-points of its own for the field's response): 4.6 min on 4 vCPUs (Intel Xeon 6975P-C).", "pydefect, finite-size charge corrections, 44 runs: 1 to 3 s each on 4 vCPUs, summing to 1.7 min.", "Its runs, timed or not, include those on the perfect crystal, and the semilocal search for the defect's structures."]}}